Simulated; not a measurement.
{"title": "Selective deposition: binding and first reactions of iPrOH [isopropanol] on amorphous SiO₂ with 4.1 OH per nm²", "notation": "A star marks what is bound to the surface.", "series": [{"series": "Selective deposition: iPrOH [isopropanol] on each surface", "what_changes": "the surface"}, {"series": "Selective deposition: each inhibitor on amorphous SiO₂ with 4.1 OH per nm²", "what_changes": "the inhibitor"}], "method": {"slab": "The slab was cut from a glass that the learned potential PET-MAD-S 1.6 quenched from the melt, and that r²SCAN+rVV10 relaxed to zero stress. Its lower part is held, and the cut bonds there are capped with H or OH. That potential chose which silanols to condense, and annealed the top, and r²SCAN+rVV10 then chose among several forms. For this record DFT relaxed all but the 34 held atoms of the slab's 101 (Si₂₉H₁₂O₆₀), in a periodic cell of 12.05 by 12.04 Å at 91° (1.45 nm²) that is 30 Å high.", "dft": "Plane-wave PAW DFT, with a cutoff of 540 eV (around which the plane waves fade out), the Γ point alone, Gaussian smearing of 0.01 eV and a dipole correction. Each gas is one molecule in a box, at the same cutoff. Structures were converged on r²SCAN+rVV10's own forces, to 0.03 eV/Å unless a doubt says otherwise, by our optimiser, in which a learned potential only chooses the next point. Each energy is then a single point with a search for lower electronic states, magnetic ones included. The values in HSE06-D3(BJ), optB88-vdW, rev-vdW-DF2 and ωB97M-V are such single points on r²SCAN+rVV10's structures, and not those methods' own minima or saddles.", "search_for_poses": "Poses of the whole molecule were proposed by the learned potential PET-MAD-S 1.6.0 and another learned potential, from 240 starts and by brief heating. DFT relaxed 6 of the lowest. The bound state is the lowest that stayed whole, of those and of the reactions' own starts, and a lower one may exist.", "search_for_reactions": "The sorts of reaction were chosen by rule, from the molecule's groups and the face's sites. Each was searched with the potential PET-MAD (PET-MAD-S 1.6, learned from r²SCAN without spin), with D3(BJ) added, from many docked starts at a few sites of each kind and from the lowest poses, by climbing from half-made bonds and by driving them. A second search with a learned potential proposed further paths. DFT followed the likeliest paths of the likeliest sorts, going by their tops and by how firmly their products are held. A product is its own path's, and a lower one may lie at another site. A saddle has a negative curvature in DFT, and was followed down on both sides. No barrier was searched for between the gas, the bound state and a path's own start, unless its outcome or doubts say so. A lower path, or another reaction altogether, may exist.", "warnings": "The optimiser's points go through the program's interface for dynamics, which can warn of a trajectory's energy whenever the search jumps to an unrelated structure. A real change of electronic state at a given structure shows against its single point, and is then listed as a doubt.", "states": "All of these are r²SCAN+rVV10's, unless a key names another method. An atom's number is its place in the cell, and a bonded neighbour is any atom within about 1.3 times the sum of the covalent radii, which at a saddle can be a mere contact. Energies count from the surface before the step, with any arriving gas far away. An imaginary wavenumber is from DFT's curvature along a direction that the optimiser's model gave, so its size is a lower limit. A slab's gap and edges are those of the whole thin slab at its k-points, surface states and underside included, so they aren't the material's own. Where a molecule has no bound empty level, its LUMO is a state of its box. The dipole is the whole cell's, and is positive where its positive end is on top. Lists of vibrations hold the other atoms still, and so can give a smaller imaginary one. Positions are those of the molecule and the atoms that hold it, with the vacuum along +z."}, "known_errors": ["This method's transition states missed our check against measurements: r²SCAN+rVV10 put 18 of 19, mostly of small molecules on silicon and metals, lower against the gas than experiments do, and was off by 0.38 eV on average (76% of their mean size, or 3.7 decades in a rate at 250 °C), and rev-vdW-DF2 by 0.30 eV (59%). A second check judged r²SCAN+rVV10's mean errors by pass marks that we fixed beforehand. Its measurements are mostly of small molecules, and its desorptions mostly of weakly bound ones, near 200 K. The 55 free-energy barriers to desorption from metals were 22% off, mostly too high, which passes, but is no better than guessing one value for all (rev-vdW-DF2 was 30% off, mostly too low, and misses). Without Au and Ag r²SCAN+rVV10's error is 32%, which would miss. The 31 on bare oxides and graphite were 18% off, which passes (rev-vdW-DF2 was 29% off, and misses). The 20 prefactors of desorption were 1.5 decades off, mostly too high, which only just passes, but is no better than guessing one value for all. The 16 free-energy barriers to a first reaction on metals were 26% off, mostly too low, which misses (rev-vdW-DF2 was 26% off, mostly too low, and misses). The 14 free-energy barriers to a layer's decomposition on metals were 51% off, mostly too high, which misses, and is no better than guessing one value for all (rev-vdW-DF2 was 50% off, and misses). The worst was four times too high, in a perfect layer that left its fragments no free site, and 3 more layers gave no value. The 10 chances that a precursor reacts at a collision were 4.2 decades off, too high in 8, which misses, and is no better than guessing one value for all (rev-vdW-DF2 was 4.0 decades off, too high in 8, and misses). About half of those references are our estimates from the dose that saturates a face, whereas the calculation is for its best site. The 12 chances that H₂ or CH₄ reacts at a collision with a metal were 1.6 decades off, too high in 12, which passes (rev-vdW-DF2 was 1.0 decades off, too high in 10, and passes). The 43 full layers' densities were 27% off, which misses. On metals the outcome was right for 42 of 43 molecules that react on heating, and 18 of 27 that leave whole, which misses. Another 5 of its slowest cases hadn't ended. No rate was checked for a precursor of Mo, Ru or Hf, on a native oxide, or for any precursor on a layer.", "In r²SCAN+rVV10, 39 bound states moved by 0.02 eV on average (1% of the binding), and by 0.2 eV at most. The tops of 34 fastest reactions moved by 0.11 eV (11% of the barrier): four were lower by 0.1 to 0.5 eV, and three were higher, the worst by 0.8 and 1.2 eV. Once a slower reaction's top fell by 0.5 eV, which made it the fastest. Both searches share their potentials and their rules for sites, so they can miss the same path.", "Outside the rates, energies are electronic ones, extrapolated to no smearing, with no zero-point, thermal or entropy terms and no spin–orbit coupling. They hold for this slab and coverage, and the slab's size wasn't varied for this case.", "The face is one ideal slab, without steps, defects or impurities other than any that its description names, and it carries one such molecule in each cell.", "These are calculated steps on ideal slabs, and no forecast of whether or where a film grows, even where the methods agree. A rule that we built on such steps called 22 of 50 published cases of selective deposition rightly (44%), where always saying “no selectivity” gets 25.", "The SiO₂ slab isn't in its lowest form. The values here count from the slab as it was prepared, unless they say otherwise."], "doubts": ["This is one patch of 1.5 nm² of one glass, whose sites differ from each other and from other patches'. It has strained small rings, and hollows about 5 Å deep."], "binding": {"value": {"quantity": "adsorption energy, which is negative where it binds. With its sign turned it's the barrier to desorption, if none lies in the way of adsorption", "eV": {"r²SCAN+rVV10": -1.09, "HSE06-D3(BJ)": -1.11, "optB88-vdW": -1.22, "rev-vdW-DF2": -1.05, "ωB97M-V": -1.06}, "agreement": "The slab's 5 methods with dispersion agree on the sign, and span 0.17 eV, or 16% of r²SCAN+rVV10's value."}, "relaxed_poses_above_the_lowest_in_r²SCAN+rVV10_eV": "0.00, 0.00, 0.06, 0.06, 0.08, 0.52. These are the relaxations' own energies, before any search for a lower magnetic state.", "held_by": "1 hydrogen bond between its O and the face's H and 1 hydrogen bond between its H and the face's O", "shortest_distances_Å": {"its O to the face's H": 1.59, "its H to the face's O": 1.89}, "states": {"the surface alone": {"bonded_neighbours_Å": {"O92": "H93 0.96, Si71 1.62", "H101": "O100 0.96"}, "bader_charges_e": {"O92": -1.44, "H101": 0.62}, "gap_eV": {"r²SCAN+rVV10": 6.22, "HSE06-D3(BJ)": 7.34}, "band_edges_from_the_vacuum_eV": {"r²SCAN+rVV10": {"highest_filled": -8.15, "lowest_empty": -1.93}, "HSE06-D3(BJ)": {"highest_filled": -9.09, "lowest_empty": -1.75}}, "dipole_e_Å": -0.49}, "the free molecule": {"bonded_neighbours_Å": {"O105": "H113 0.96, C103 1.43", "H113": "O105 0.96"}, "bader_charges_e": {"O105": -1.11, "H113": 0.55}, "homo_lumo_gap_eV": {"r²SCAN+rVV10": 6.31, "HSE06-D3(BJ)": 6.9}}, "the bound molecule": {"bonded_neighbours_Å": {"O92": "H93 0.96, Si71 1.64", "H101": "O100 1.00", "O105": "H113 0.97, C103 1.45", "H113": "O105 0.97"}, "bader_charges_e": {"O92": -1.44, "H101": 0.67, "O105": -1.16, "H113": 0.61, "sum over the atoms from the gas": 0.05}, "gap_eV": {"r²SCAN+rVV10": 5.54, "HSE06-D3(BJ)": 6.6}, "dipole_e_Å": -0.38}}, "vibrations": {"method": "r²SCAN+rVV10, harmonic, with imaginary wavenumbers written as negative", "moving_atoms": "C3H10O2", "zero_point_energy_less_the_reactants_eV": 0.06, "wavenumbers_per_cm": [3874, 3614, 3118, 3108, 3104, 3093, 3027, 3018, 2977, 2848, 1501, 1492, 1482, 1474, 1429, 1400, 1383, 1364, 1320, 1192, 1170, 1132, 1108, 959, 945, 930, 921, 870, 817, 726, 627, 485, 447, 371, 289, 260, 248, 247, 156, 147, 106, 68, 64, 54, 38]}, "positions_Å": "Si71 -1.76 0.69 14.45; O92 -0.78 0.95 15.73; H93 -0.95 0.48 16.55; O100 -0.91 5.28 15.81; H101 -0.24 4.54 15.73; C102 2.69 4.62 16.11; C103 2.01 3.27 16.24; C104 2.87 2.14 15.71; O105 0.78 3.34 15.49; H106 2.95 4.81 15.07; H107 2.03 5.42 16.46; H108 3.60 4.64 16.71; H109 1.76 3.08 17.29; H110 2.35 1.18 15.78; H111 3.13 2.32 14.67; H112 3.80 2.05 16.29; H113 0.31 2.49 15.58"}, "reactions": [{"sort": "condensation of its O–H with the face's O–H group", "equation": "OH* + iPrOH → OiPr* + H₂O", "reacting_bonds": {"where_the_path's_search_began": "in place of an OH bonded to one Si, with the molecule's proton passed on by an OH bonded to one Si", "bonds_to_form": ["Si74–O105", "H113–O96", "H97–O98"], "bonds_to_break": ["O105–H113", "O96–H97", "Si74–O98"]}, "outcome": "One saddle was found on the path. At the path's start the molecule had already made a five-fold adduct with the face. Driven back in DFT, that crossed a saddle at about +0.10 eV in r²SCAN+rVV10, which isn't clearly above the rest of the path.", "clusters": "A value “on a cluster” is the slab's in ωB97M-V, plus the named method's less ωB97M-V's on C3H16O6Si2, which is cut from each structure around the reacting atoms, with H on its 6 cut bonds. A gas is its own cluster. Those runs are the DFT code's, all-electron and scalar-relativistic, with the functionals in x2c-TZVPPall with added diffuse functions, and with no counterpoise correction. CCSD(T) is on restricted Hartree–Fock orbitals, with a frozen core and frozen natural orbitals, in x2c-TZVPPall, and MP2 adds the step to x2c-QZVPPall with diffuse functions, without extrapolating. Whatever the cluster leaves out, such as most of a molecule's binding by dispersion, stays the hybrid's. As a test of the cut, the change from r²SCAN+rVV10 to ωB97M-V in the barrier differs by 0.02 eV between cluster and slab, or 8% of that value.", "values": [{"quantity": "barrier, from the bound molecule to the highest saddle", "eV": {"r²SCAN+rVV10": 1.44, "HSE06-D3(BJ)": 1.63, "optB88-vdW": 1.55, "rev-vdW-DF2": 1.44, "ωB97M-V": 1.59}, "agreement": "The slab's 5 methods with dispersion span 0.19 eV, or 13% of r²SCAN+rVV10's value."}, {"quantity": "energy of the highest saddle, from the reactants apart", "eV": {"r²SCAN+rVV10": 0.35, "CCSD(T) on a cluster": 0.59, "HSE06-D3(BJ)": 0.52, "optB88-vdW": 0.32, "rev-vdW-DF2": 0.39, "ωB97M-V": 0.53}, "agreement": "The slab's 5 methods with dispersion agree on the sign, and span 0.21 eV, or 60% of r²SCAN+rVV10's value."}, {"quantity": "energy of the path's last minimum, from the reactants apart. It lies near or above the products apart, and no barrier between the two is known", "eV": {"r²SCAN+rVV10": -0.19, "CCSD(T) on a cluster": -0.19, "HSE06-D3(BJ)": -0.17, "optB88-vdW": -0.28, "rev-vdW-DF2": -0.14, "ωB97M-V": -0.21}, "agreement": "The slab's 5 methods with dispersion agree on the sign, and span 0.14 eV, or 74% of r²SCAN+rVV10's value."}, {"quantity": "reaction energy with the by-product in the gas, from the reactants apart", "eV": {"r²SCAN+rVV10": -0.15, "CCSD(T) on a cluster": -0.19, "HSE06-D3(BJ)": -0.16, "optB88-vdW": -0.22, "rev-vdW-DF2": -0.14, "ωB97M-V": -0.19}, "agreement": "The slab's 5 methods with dispersion agree on the sign, and span 0.08 eV, or 53% of r²SCAN+rVV10's value."}], "states": [{"state": "the path's start", "is": "a minimum", "energy_eV": 0.07, "lengths_Å": {"Si74–O105": 1.96, "H113–O96": 1.54, "H97–O98": 1.92, "O105–H113": 1.01, "O96–H97": 0.97, "Si74–O98": 1.69}, "bonded_neighbours_Å": {"Si74": "O63 1.66, O77 1.67, O98 1.69, O78 1.72, O105 1.96", "O96": "H97 0.97, Si72 1.63", "H97": "O96 0.97", "O98": "H99 0.96, Si74 1.69", "O105": "H113 1.01, C103 1.50, Si74 1.96", "H113": "O105 1.01"}, "bader_charges_e": {"Si74": 3.34, "O96": -1.46, "H97": 0.65, "O98": -1.41, "O105": -1.25, "H113": 0.65, "sum over the atoms from the gas": 0.0}, "gap_eV": {"r²SCAN+rVV10": 6.18, "HSE06-D3(BJ)": 7.26}, "dipole_e_Å": -0.04}, {"state": "the saddle", "is": "a saddle", "energy_eV": 0.35, "lengths_Å": {"Si74–O105": 1.79, "H113–O96": 1.2, "H97–O98": 1.28, "O105–H113": 1.2, "O96–H97": 1.16, "Si74–O98": 1.81}, "angles_deg": {"H113–O105–Si74": 104, "O98–Si74–O105": 83, "O105–H113–O96": 158, "H97–O96–H113": 85, "O96–H97–O98": 153, "Si74–O98–H97": 106}, "imaginary_wavenumber_per_cm": 1026, "bonded_neighbours_Å": {"Si74": "O63 1.66, O77 1.66, O78 1.74, O105 1.79, O98 1.81", "O96": "H97 1.16, H113 1.20, Si72 1.63", "H97": "O96 1.16", "O98": "H99 0.96, Si74 1.81", "O105": "H113 1.20, C103 1.49, Si74 1.79", "H113": "O96 1.20, O105 1.20"}, "bader_charges_e": {"Si74": 3.34, "O96": -1.48, "H97": 0.66, "O98": -1.34, "O105": -1.31, "H113": 0.64}, "gap_eV": {"r²SCAN+rVV10": 6.04, "HSE06-D3(BJ)": 7.09}, "dipole_e_Å": -0.05}, {"state": "the path's end", "is": "a minimum", "energy_eV": -0.19, "lengths_Å": {"Si74–O105": 1.61, "H113–O96": 0.98, "H97–O98": 0.97, "O105–H113": 1.64, "O96–H97": 2.02, "Si74–O98": 3.08}, "bonded_neighbours_Å": {"Si74": "O105 1.61, O77 1.61, O63 1.63, O78 1.65", "O96": "H113 0.98, Si72 1.60", "H97": "O98 0.97", "O98": "H99 0.96, H97 0.97", "O105": "C103 1.46, Si74 1.61", "H113": "O96 0.98"}, "bader_charges_e": {"Si74": 3.35, "O96": -1.5, "H97": 0.6, "O98": -1.18, "O105": -1.43, "H113": 0.66}, "gap_eV": {"r²SCAN+rVV10": 5.44, "HSE06-D3(BJ)": 6.64}, "dipole_e_Å": -0.31}, {"state": "the surface after the step", "is": "a minimum", "lengths_Å": {"Si74–O105": 1.62, "H113–O96": 0.98, "O105–H113": 1.67}, "bonded_neighbours_Å": {"Si74": "O77 1.61, O105 1.62, O78 1.63, O63 1.64", "O96": "H113 0.98, Si72 1.61", "O105": "C103 1.46, Si74 1.62", "H113": "O96 0.98"}, "bader_charges_e": {"Si74": 3.35, "O96": -1.51, "O105": -1.42, "H113": 0.66}, "gap_eV": {"r²SCAN+rVV10": 6.15, "HSE06-D3(BJ)": 7.24}, "band_edges_from_the_vacuum_eV": {"r²SCAN+rVV10": {"highest_filled": -7.78, "lowest_empty": -1.63}, "HSE06-D3(BJ)": {"highest_filled": -8.66, "lowest_empty": -1.43}}, "dipole_e_Å": -0.26}, {"state": "the leaving gas", "is": "a molecule of H₂O", "lengths_Å": {"H97–O98": 0.96}, "bonded_neighbours_Å": {"H97": "O98 0.96", "O98": "H99 0.96, H97 0.96"}, "bader_charges_e": {"H97": 0.57, "O98": -1.14}, "homo_lumo_gap_eV": {"r²SCAN+rVV10": 7.22, "HSE06-D3(BJ)": 7.97}}], "vibrations_at_its_top": {"method": "r²SCAN+rVV10, harmonic, with imaginary wavenumbers written as negative", "moving_atoms": "C3H10O3Si", "zero_point_energy_less_the_reactants_eV": -0.09, "wavenumbers_per_cm": [3833, 3136, 3122, 3110, 3099, 3039, 3033, 3029, 1913, 1510, 1508, 1495, 1482, 1478, 1446, 1409, 1403, 1395, 1369, 1275, 1193, 1178, 1151, 1109, 977, 958, 947, 934, 912, 793, 704, 656, 632, 611, 537, 505, 479, 436, 391, 371, 297, 282, 265, 265, 261, 193, 171, 106, 80, 77, -1023]}, "positions_Å": {"the saddle": "O63 7.22 2.77 13.48; Si72 8.14 6.34 14.76; Si74 7.38 1.99 14.93; O77 6.22 0.82 15.06; O78 8.59 0.77 14.65; O96 7.75 5.01 15.60; H97 6.82 4.31 15.61; O98 6.27 3.16 15.73; H99 5.36 3.08 15.41; C102 9.86 3.31 17.91; C103 8.57 2.72 17.40; C104 8.35 1.29 17.81; O105 8.61 2.83 15.91; H106 10.71 2.73 17.56; H107 9.97 4.35 17.59; H108 9.86 3.30 19.00; H109 7.72 3.33 17.72; H110 7.41 0.89 17.43; H111 9.18 0.65 17.48; H112 8.30 1.25 18.90; H113 8.39 4.00 15.72", "the surface after the step": "O63 7.16 2.78 13.54; Si72 8.26 6.38 14.71; Si74 7.39 1.82 14.85; O77 6.22 0.71 14.89; O78 8.76 0.95 14.87; O96 8.53 5.03 15.55; C102 8.88 2.73 17.94; C103 7.43 2.52 17.54; C104 6.92 1.14 17.88; O105 7.27 2.82 16.12; H106 9.53 2.03 17.42; H107 9.20 3.75 17.73; H108 8.99 2.56 19.01; H109 6.80 3.27 18.03; H110 5.89 1.00 17.57; H111 7.54 0.36 17.42; H112 6.97 1.00 18.97; H113 7.89 4.31 15.71"}}, {"sort": "scission of its O–H bond", "equation": "iPrOH → OiPr* + H*, by O–H scission, opening one of the face's Si–O bonds", "reacting_bonds": {"where_the_path's_search_began": "with the molecule's H brought to an O atom bonded to two Si, and its O to a Si atom bonded to four O, across the bond between those", "bonds_to_form": ["H113–O80", "O105–Si75"], "bonds_to_break": ["O105–H113", "O80–Si75"]}, "outcome": "One saddle was found on the path. Another proposed path has a saddle 0.37 eV lower in r²SCAN+rVV10, but was passed over, as its product was poorer or its other stages higher or not found.", "doubts": ["Some of these results are doubtful; see the notes after them."], "clusters": "A value “on a cluster” is the slab's in ωB97M-V, plus the named method's less ωB97M-V's on C3H14O5Si2, which is cut from each structure around the reacting atoms, with H on its 6 cut bonds. A gas is its own cluster. Those runs are the DFT code's, all-electron and scalar-relativistic, with the functionals in x2c-TZVPPall with added diffuse functions, and with no counterpoise correction. CCSD(T) is on restricted Hartree–Fock orbitals, with a frozen core and frozen natural orbitals, in x2c-TZVPPall, and MP2 adds the step to x2c-QZVPPall with diffuse functions, without extrapolating. Whatever the cluster leaves out, such as most of a molecule's binding by dispersion, stays the hybrid's. As a test of the cut, the change from r²SCAN+rVV10 to ωB97M-V in the barrier differs by 0.02 eV between cluster and slab, or 1% of that value.", "values": [{"quantity": "barrier, from the bound molecule to the highest saddle", "eV": {"r²SCAN+rVV10": 1.42, "HSE06-D3(BJ)": 1.5, "optB88-vdW": 1.5, "rev-vdW-DF2": 1.41, "ωB97M-V": 1.48}, "agreement": "The slab's 5 methods with dispersion span 0.09 eV, or 6% of r²SCAN+rVV10's value."}, {"quantity": "energy of the highest saddle, from the reactants apart", "eV": {"r²SCAN+rVV10": 0.33, "CCSD(T) on a cluster": 0.49, "HSE06-D3(BJ)": 0.39, "optB88-vdW": 0.28, "rev-vdW-DF2": 0.36, "ωB97M-V": 0.42}, "agreement": "The slab's 5 methods with dispersion agree on the sign, and span 0.14 eV, or 42% of r²SCAN+rVV10's value."}, {"quantity": "reaction energy with all the products on the surface, from the reactants apart", "eV": {"r²SCAN+rVV10": -0.89, "CCSD(T) on a cluster": -0.83, "HSE06-D3(BJ)": -0.81, "optB88-vdW": -0.91, "rev-vdW-DF2": -0.75, "ωB97M-V": -0.86}, "agreement": "The slab's 5 methods with dispersion agree on the sign, and span 0.16 eV, or 18% of r²SCAN+rVV10's value."}], "notes": ["Where two minima follow each other on the path, the saddle between them wasn't located. They can differ in conformation or in bonding."], "states": [{"state": "the saddle", "is": "a saddle", "energy_eV": 0.33, "lengths_Å": {"H113–O80": 1.17, "O105–Si75": 1.74, "O105–H113": 1.23, "O80–Si75": 1.9}, "angles_deg": {"O105–H113–O80": 125, "Si75–O80–H113": 79, "H113–O105–Si75": 84, "O80–Si75–O105": 71}, "imaginary_wavenumber_per_cm": 966, "bonded_neighbours_Å": {"Si75": "O73 1.65, O64 1.67, O89 1.67, O105 1.74, O80 1.90", "O80": "H113 1.17, Si79 1.61, Si75 1.90", "O105": "H113 1.23, C103 1.46, Si75 1.74", "H113": "O80 1.17, O105 1.23"}, "bader_charges_e": {"Si75": 3.35, "O80": -1.58, "O105": -1.36, "H113": 0.66, "sum over the atoms from the gas": -0.06}, "gap_eV": {"r²SCAN+rVV10": 6.24, "HSE06-D3(BJ)": 7.28}, "dipole_e_Å": -0.05}, {"state": "the path's end", "is": "a minimum", "energy_eV": -0.89, "lengths_Å": {"H113–O80": 0.97, "O105–Si75": 1.62, "O105–H113": 1.79, "O80–Si75": 3.42}, "bonded_neighbours_Å": {"Si75": "O73 1.61, O105 1.62, O64 1.63, O89 1.63", "O80": "H113 0.97, Si79 1.61", "O105": "C103 1.46, Si75 1.62", "H113": "O80 0.97"}, "bader_charges_e": {"Si75": 3.35, "O80": -1.49, "O105": -1.41, "H113": 0.64, "sum over the atoms from the gas": -0.15}, "gap_eV": {"r²SCAN+rVV10": 6.01, "HSE06-D3(BJ)": 7.05}, "dipole_e_Å": -0.47}], "notes_on_the_results": {"doubts": ["Intermediate 1 lies 0.43 eV above the path's start. No path up to it was converged, so a higher saddle may lie there."]}}], "rates": {"about": "Rates are by transition-state theory, from each named method's energies on r²SCAN+rVV10's structures, with a value for each temperature. The spread is the range of the methods' logarithms. rev-vdW-DF2 and optB88-vdW are close kin, so their agreement shows little. Gases are ideal, with their translation, rigid rotation, symmetry number and spin. Calculated vibrations are r²SCAN+rVV10's harmonic ones, of the whole molecule and of the surface's light atoms that it engages. A small imaginary one counts as real, and any under 50 cm⁻¹ is raised to that. Estimated vibrations come from a rule of ours, which turns a gas's rigid motions into soft vibrations and is fitted to calculated ones, so their prefactors are only typical ones. On 919 calculated states, most of them outside that fit, it misses the free energy's thermal part by 12% on average (about 13-fold in a rate at 280 °C), and by far more with bulky ligands, so it's shifted to match a like calculated state where there is one. Every site is taken to cover 0.2 nm², to match the calculated one, to ignore its neighbours and to trap each molecule that strikes it while it's empty. Desorption follows from that by detailed balance. “At once” marks a constant over kT/h, about 10¹³ s⁻¹, where this theory fails and no spread is given. A reaction's rate is how fast an unreacted site is converted for good, if that were its only reaction. A product can fall back until its by-product leaves, or until a further step uses it up, which is assumed to take a second. Only the time that a site spends unreacted is counted, so a rate can exceed that step's. The rate includes the wait for a molecule, so it can't exceed the collisions, and methods that all reach that limit may still differ on the barrier. Tunnelling, other conformers and a weakly bound molecule's free gliding are left out, so the spread isn't the whole error. These are single steps on an ideal face, and not rates of growth.", "celsius": [150, 250, 350, 450], "gas_pressure_Pa": 10, "log10_collisions_with_a_site_per_second": [4.5, 4.5, 4.4, 4.4], "the_whole_molecule": {"vibrations": "calculated", "entropy_of_adsorption_J_per_mol_K_at_250_C_and_1_bar": -173, "desorption": {"log10_prefactor_per_second_at_250_C": 17.3, "arrhenius_activation_energy_eV_at_250_C": {"r²SCAN+rVV10": 0.99, "rev-vdW-DF2": 0.95, "optB88-vdW": 1.12, "HSE06-D3(BJ)": 1.01, "ωB97M-V": 0.96}, "log10_rate_constant_per_second": {"r²SCAN+rVV10": [5.5, 7.8, 9.3, 10.4], "rev-vdW-DF2": [5.9, 8.1, 9.6, 10.6], "optB88-vdW": [3.9, 6.5, 8.2, 9.4], "HSE06-D3(BJ)": [5.2, 7.5, 9.1, 10.2], "ωB97M-V": [5.8, 8.0, 9.5, 10.5], "spread": [2.0, 1.6, 1.4, 1.2]}}, "log10_share_of_sites_taken_if_it_did_not_react": {"r²SCAN+rVV10": [-1.0, -3.3, -4.8, -6.0], "rev-vdW-DF2": [-1.4, -3.6, -5.1, -6.2], "optB88-vdW": [-0.1, -2.0, -3.8, -5.0], "HSE06-D3(BJ)": [-0.8, -3.1, -4.7, -5.8], "ωB97M-V": [-1.3, -3.5, -5.0, -6.1], "spread": [1.3, 1.6, 1.3, 1.2]}}, "reactions": [{"equation": "OH* + iPrOH → OiPr* + H₂O", "vibrations": "calculated", "over_its_transition_state_from_the_bound_molecule": {"log10_prefactor_per_second_at_250_C": 11.5, "arrhenius_activation_energy_eV_at_250_C": {"r²SCAN+rVV10": 1.29, "rev-vdW-DF2": 1.29, "optB88-vdW": 1.4, "HSE06-D3(BJ)": 1.48, "ωB97M-V": 1.44}, "log10_rate_constant_per_second": {"r²SCAN+rVV10": [-3.8, -0.8, 1.1, 2.6], "rev-vdW-DF2": [-3.9, -0.9, 1.1, 2.5], "optB88-vdW": [-5.1, -1.9, 0.3, 1.8], "HSE06-D3(BJ)": [-6.1, -2.8, -0.5, 1.2], "ωB97M-V": [-5.6, -2.3, -0.1, 1.5], "spread": [2.3, 2.0, 1.6, 1.4]}}, "log10_reverse_rate_constant_per_second": {"r²SCAN+rVV10": [4.9, 5.8, 6.4, 6.8], "rev-vdW-DF2": [5.1, 5.9, 6.5, 6.9], "optB88-vdW": [4.2, 5.2, 5.9, 6.4], "HSE06-D3(BJ)": [3.1, 4.3, 5.1, 5.7], "ωB97M-V": [2.6, 3.9, 4.8, 5.4], "spread": [2.5, 2.0, 1.7, 1.5]}, "desorption_of_its_by_product": "at once", "log10_chance_that_a_colliding_molecule_reacts_before_it_leaves": {"r²SCAN+rVV10": [-9.3, -8.6, -8.1, -7.8], "rev-vdW-DF2": [-9.8, -9.0, -8.5, -8.1], "optB88-vdW": [-9.0, -8.4, -7.9, -7.6], "HSE06-D3(BJ)": [-11.4, -10.3, -9.6, -9.0], "ωB97M-V": [-11.4, -10.3, -9.6, -9.0], "spread": [2.4, 1.9, 1.7, 1.4]}, "log10_rate_per_site_per_second_if_it_were_the_only_reaction": {"r²SCAN+rVV10": [-4.8, -4.1, -3.7, -3.4], "rev-vdW-DF2": [-5.3, -4.6, -4.1, -3.7], "optB88-vdW": [-5.2, -3.9, -3.5, -3.2], "HSE06-D3(BJ)": [-6.9, -5.8, -5.1, -4.6], "ωB97M-V": [-6.9, -5.9, -5.1, -4.6], "spread": [2.1, 2.0, 1.6, 1.4]}}, {"equation": "iPrOH → OiPr* + H*, by O–H scission, opening one of the face's Si–O bonds", "note": "By r²SCAN+rVV10 at 250 °C its product mostly falls back, so its rate rests on the assumed further step, and would be higher if that is quicker.", "vibrations": "calculated and estimated", "over_its_transition_state_from_the_bound_molecule": {"log10_prefactor_per_second_at_250_C": 13.0, "arrhenius_activation_energy_eV_at_250_C": {"r²SCAN+rVV10": 1.32, "rev-vdW-DF2": 1.32, "optB88-vdW": 1.41, "HSE06-D3(BJ)": 1.4, "ωB97M-V": 1.39}, "log10_rate_constant_per_second": {"r²SCAN+rVV10": [-2.8, 0.2, 2.3, 3.8], "rev-vdW-DF2": [-2.7, 0.3, 2.3, 3.8], "optB88-vdW": [-3.8, -0.6, 1.6, 3.2], "HSE06-D3(BJ)": [-3.8, -0.6, 1.6, 3.2], "ωB97M-V": [-3.5, -0.4, 1.8, 3.3], "spread": [1.1, 0.9, 0.7, 0.6]}}, "log10_reverse_rate_constant_per_second": {"r²SCAN+rVV10": [-1.2, 1.5, 3.4, 4.8], "rev-vdW-DF2": [0.1, 2.6, 4.3, 5.5], "optB88-vdW": [-0.9, 1.8, 3.6, 4.9], "HSE06-D3(BJ)": [-1.0, 1.7, 3.5, 4.9], "ωB97M-V": [-1.9, 1.0, 2.9, 4.4], "spread": [2.0, 1.6, 1.4, 1.1]}, "log10_rate_of_first_reaching_its_product_per_site_per_second": {"r²SCAN+rVV10": [-3.8, -3.1, -2.6, -2.2], "rev-vdW-DF2": [-4.1, -3.4, -2.8, -2.4], "optB88-vdW": [-3.9, -2.6, -2.2, -1.8], "HSE06-D3(BJ)": [-4.5, -3.6, -3.0, -2.6], "ωB97M-V": [-4.8, -3.9, -3.3, -2.8], "spread": [1.0, 1.3, 1.1, 1.0]}, "log10_rate_per_site_per_second_if_it_were_the_only_reaction": {"r²SCAN+rVV10": [-3.8, -4.6, -6.0, -7.0], "rev-vdW-DF2": [-4.5, -5.9, -7.1, -7.9], "optB88-vdW": [-3.9, -4.4, -5.8, -6.8], "HSE06-D3(BJ)": [-4.6, -5.3, -6.6, -7.5], "ωB97M-V": [-4.8, -4.9, -6.2, -7.2], "spread": [1.0, 1.5, 1.3, 1.1]}}]}, "run_times": ["placing of the adsorbate's starts, by geometry alone: 4 s on 4 vCPUs (Intel Xeon).", "relaxations with a learned potential, and not DFT, 2 runs (113 atoms): 1 to 39 s each on one shared H100.", "anneals by molecular dynamics, and relaxations with a learned potential, and not DFT, 3 runs (110 to 113 atoms): 19 to 71 s each on one shared H100.", "search for poses with the learned potential PET-MAD-S 1.6.0 and D3 (113 atoms): 1,218 s on 16 vCPUs (AMD EPYC).", "r²SCAN+rVV10 relaxation, with the learned potential PET-MAD choosing the steps, 12 runs (101 to 113 atoms): 36 to 356 s each on 16 vCPUs (AMD EPYC, Intel Xeon).", "r²SCAN+rVV10 single point, with a search for lower electronic states, 14 runs (101 to 113 atoms): 40 to 112 s each on 16 vCPUs (AMD EPYC, Intel Xeon).", "r²SCAN+rVV10 relaxation of a molecule in the DFT code, with the learned potential PET-MAD choosing the steps, 2 runs (3 to 12 atoms): 23 to 42 s each on 8 vCPUs (AMD EPYC, Intel Xeon).", "r²SCAN+rVV10 single point of a molecule in the DFT code, with a search for lower electronic states, 2 runs (3 to 12 atoms): 27 to 38 s each on 8 vCPUs (AMD EPYC, Intel Xeon).", "search for the step's paths with the learned potential PET-MAD and D3(BJ), 2 runs (113 atoms): 2,539 to 4,293 s each on 32 vCPUs (AMD EPYC, Intel Xeon).", "first guesses at the step's saddles with the learned potential PET-MAD and D3(BJ), 2 runs (113 atoms): 346 to 359 s each on 16 vCPUs (AMD EPYC).", "searches for saddles and their ends with a learned potential, and not DFT, 6 runs (113 atoms): 38 to 212 s each on one shared H100.", "turning groups about their bonds, with no energies, 2 runs: 2 s each on 4 vCPUs (AMD EPYC).", "checks of the proposed structures with the learned potential PET-MAD and D3(BJ), 2 runs (113 atoms): 393 to 1,440 s each on 8 vCPUs (AMD EPYC).", "r²SCAN+rVV10 search for saddles and their ends in the DFT code, with the learned potential PET-MAD choosing the steps, 2 runs (113 atoms): 738 to 895 s each on 32 vCPUs (AMD EPYC).", "rev-vdW-DF2 single point of a molecule in the DFT code, with a search for lower electronic states, 2 runs (3 to 12 atoms): 20 to 35 s each on 8 vCPUs (AMD EPYC, Intel Xeon).", "optB88-vdW single point of a molecule in the DFT code, with a search for lower electronic states, 2 runs (3 to 12 atoms): 20 to 30 s each on 8 vCPUs (AMD EPYC, Intel Xeon).", "HSE06-D3(BJ) single point of a molecule in the DFT code, with a search for lower electronic states, 2 runs (3 to 12 atoms): 29 to 30 s each on 8 vCPUs (AMD EPYC, Intel Xeon).", "ωB97M-V single point of a molecule in the DFT code, with a search for lower electronic states, 2 runs (3 to 12 atoms): 29 to 65 s each on 8 vCPUs (AMD EPYC).", "rev-vdW-DF2 single point, with a search for lower electronic states, 2 runs (101 to 113 atoms): 30 to 138 s each on 16 vCPUs (AMD EPYC, Intel Xeon).", "optB88-vdW single point, with a search for lower electronic states, 2 runs (101 to 113 atoms): 28 to 39 s each on 16 vCPUs (AMD EPYC).", "HSE06-D3(BJ) single point, with a search for lower electronic states (101 atoms): 16 s on one H200.", "ωB97M-V single point, with a search for lower electronic states (101 atoms): 32 s on one H200.", "rev-vdW-DF2 single points on 3 structures in the DFT code, with a search for lower electronic states (113 atoms): 265 s on 16 vCPUs (Intel Xeon).", "optB88-vdW single points on 3 structures in the DFT code, with a search for lower electronic states (113 atoms): 566 s on 16 vCPUs (Intel Xeon).", "HSE06-D3(BJ) single points on 3 structures in the DFT code, with a search for lower electronic states (113 atoms): 42 s on one H100.", "ωB97M-V single points on 3 structures in the DFT code, with a search for lower electronic states (113 atoms): 84 s on one H100.", "rev-vdW-DF2 single points on 4 structures in the DFT code, with a search for lower electronic states (113 atoms): 248 s on 16 vCPUs (Intel Xeon).", "optB88-vdW single points on 4 structures in the DFT code, with a search for lower electronic states (113 atoms): 154 s on 16 vCPUs (AMD EPYC).", "HSE06-D3(BJ) single points on 4 structures in the DFT code, with a search for lower electronic states (113 atoms): 59 s on one H100.", "ωB97M-V single points on 4 structures in the DFT code, with a search for lower electronic states (113 atoms): 105 s on one H100.", "r²SCAN+rVV10 force constants by finite differences in the DFT code, 15 runs (101 to 113 atoms): 118 to 1,260 s each on 16 vCPUs (AMD EPYC, Intel Xeon).", "r²SCAN+rVV10 force constants by finite differences in the DFT code, 2 runs (3 to 12 atoms): 63 to 275 s each on 8 vCPUs (AMD EPYC, Intel Xeon).", "HSE06-D3(BJ) single point, with a search for lower electronic states (113 atoms): 20 s on one H100.", "ωB97M-V single point, with a search for lower electronic states (113 atoms): 28 s on one H100.", "single points of a molecule or a capped cluster in HSE06-D3(BJ), ωB97M-V, r²SCAN+rVV10, in a triple-zeta basis, in the DFT code, 11 runs (3 to 27 atoms): 5 to 43 s each on 8 vCPUs (AMD EPYC, Intel Xeon).", "CCSD(T) of a molecule or a capped cluster in a triple-zeta basis, with MP2 in a quadruple-zeta one, in the DFT code, 2 runs (12 to 15 atoms): 18 to 93 s each on 16 vCPUs (AMD EPYC, Intel Xeon).", "CCSD(T) of a molecule or a capped cluster in a triple-zeta basis, with MP2 in a quadruple-zeta one, in the DFT code, 2 runs (3 to 12 atoms): 7 to 21 s each on 8 vCPUs (AMD EPYC, Intel Xeon).", "CCSD(T) of a molecule or a capped cluster in a triple-zeta basis, with MP2 in a quadruple-zeta one, in the DFT code, 7 runs (24 to 27 atoms): 61 to 141 s each on 32 vCPUs (AMD EPYC).", "r²SCAN+rVV10 search for saddles and their ends in the DFT code, with the learned potential PET-MAD choosing the steps (113 atoms): 705 s on 16 vCPUs (Intel Xeon)."]}